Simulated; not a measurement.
{"formula": "Rb2PbCl6", "space_group": "Fm-3m", "property": "spin–orbit splittings at the band edges", "method": {"name": "r²SCAN with spin–orbit coupling", "program": "dft", "known_error": "In our tests on 11 semiconductors with no atom heavier than tellurium, r²SCAN's split-off energies were typically 5% under the measured ones (in Carrier and Wei, arXiv:cond-mat/0403409), while its gaps are usually too narrow, and its spin splittings have had only one test against measurement (Sakano et al., arXiv:1205.3005)."}, "notes": ["The bands, and so the gap, were made self-consistent with spin–orbit coupling, with no atom moved.", "The crystal has an inversion, which with time reversal keeps every level twofold, so no band's spins are split.", "The remaining notes are on the crystal's structure and ground state.", "The gap of a halide in r²SCAN+rVV10 is typically 25 to 35% too narrow, by our tests."], "caution": "Some of these results are doubtful; see the notes after them.", "structure": {"cell": {"a": 10.131}, "sites": [["Rb", "8c", 0.25, 0.25, 0.25], ["Pb", "4a", 0, 0, 0], ["Cl", "24e", 0.2499, 0, 0]], "relaxed_in": "r²SCAN+rVV10", "starting_structure": "a measured one from the Crystallography Open Database"}, "values": {"r²SCAN_gap_without_the_coupling_eV": 1.48, "r²SCAN_gap_with_the_coupling_eV": 1.48, "valence_top_at": "Γ", "conduction_bottom_at": "Γ", "valence_spin_splitting_meV": 0, "valence_spin_splitting_coefficient_α_eV_Å": 0, "conduction_spin_splitting_meV": 0, "conduction_spin_splitting_coefficient_α_eV_Å": 0}, "ground_state": {"method": "r²SCAN+rVV10", "program": "dft", "energy_above_hull_meV_per_atom": 0, "magnetic_order": "none"}, "notes_on_the_results": {"notes": ["Without the coupling, the valence edge at Γ is a threefold level. With it, the second pair of levels there lies under 1 meV lower than the first, and the third 70 meV lower. The closest fit to one threefold level has a split-off energy of 70 meV. That doesn't count as a value, since without the coupling another level lies 334 meV lower, and the coupling here may be strong enough to mingle the two.", "Without the coupling, the conduction edge isn't a threefold level that lies clear of the other bands, so it gets no split-off energy."]}, "run_times": {"this_property": ["r²SCAN single point, 2 runs (9 atoms): 3 s (4×4×4 k-mesh) and 4 s (6×6×6 k-mesh) on 4 vCPUs (AMD EPYC).", "r²SCAN single point with band energies, 2 runs (9 atoms, 4×4×4 k-mesh): 4 s (bands at 20 k-points) and 7 s (bands at 2 k-points) on 4 vCPUs (AMD EPYC).", "r²SCAN+SOC single point with band energies (9 atoms, 4×4×4 k-mesh, with a search for the band edges over many further k-points): 7 s on 16 vCPUs (AMD EPYC).", "Together these used 3.1 vCPU-minutes."]}}